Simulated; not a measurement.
{"formula": "MgTiCo4", "space_group": "F-43m", "property": "relaxed structure and formation energy", "method": {"name": "r²SCAN", "program": "dft", "known_error": "On magnetic metals in our tests, it missed measured formation enthalpies by 0.08 eV per atom and volumes by 2% on average. Its competing phases and elements may have used any of our builds. Put on one zero, their energies agreed within 0.13 meV per atom in nine of ten, but about one magnetic run in fifty ended in another state."}, "notes": ["A learned potential took the relaxation's first steps, and DFT finished it. No distortion of lower symmetry was looked for, except any that an order of spins or orbitals brings, so the crystal may be unstable against one.", "The hull is built from a list of measured and predicted phases of these elements, in the same method. Most of those were relaxed by a learned potential and then loosely by DFT, which in a few left the potential's cell as it was.", "In our tests the cohesive energies of 22 transition metals missed by 0.4 eV per atom on average, and a compound carries its elements' errors in proportion.", "The states at the Fermi level are averaged over about 0.1 eV.", "The formation energy is relative to hcp Mg, ω-Ti (lower in r²SCAN than its usual form) and ferromagnetic fcc Co (lower in r²SCAN than its usual form).", "Our list of phases has no other structure of this formula, so none was compared.", "r²SCAN puts the magnetic metals Cr, Fe and Co too low in energy beside many of their compounds, so one that has been made can seem unstable, most of all where that element is among its competing phases. In our tests, the formation energies of CoSb, Co₂P, Zr₂Co, HfCo₂, FeGe, FeSi and Cr₃Si lay about 0.1 to 0.2 eV per atom above measured ones, but those of Pt's alloys with Cr or Fe (CrPt₃, FePt, FePt₃ and Fe₃Pt) lay about as far below.", "r²SCAN can give a metal moments that are too large, or that the real one lacks, and can choose the wrong order."], "values": {"formation_energy_eV_per_atom": -0.112, "energy_above_hull_meV_per_atom": 26, "cohesive_energy_eV_per_atom": 4.33, "band_gap_eV": 0.0, "states_at_fermi_level_per_eV_per_atom": 1.14, "unenhanced_sommerfeld_coefficient_mJ_per_K2_per_mol_of_atoms": 2.7, "density_g_per_cm3": 6.68, "volume_Å3_per_atom": 12.75, "magnetic_order": "ferrimagnetic", "kind_of_order_is_decided_in_this_method": true, "net_moment_μB_per_formula_unit": 5.21, "dimensions_of_bonding": 3, "is_polar": false, "nearest_neighbours_Å": {"Co–Co": 2.37, "Mg–Co": 2.79, "Ti–Co": 2.79}, "neighbours": {"Mg": "12 Co at 2.79 Å and 4 Ti at 2.92 Å", "Ti": "12 Co at 2.79 Å and 4 Mg at 2.92 Å", "Co": "6 Co (3 at 2.37 and 3 at 2.39 Å), 3 Ti at 2.79 Å and 3 Mg at 2.79 Å [icosahedron]"}, "lowest_mixture_of_other_formulas": [{"formula": "Co", "share_of_atoms": 0.467}, {"formula": "MgTi5Co6", "space_group": "Immm", "share_of_atoms": 0.4, "formation_energy_eV_per_atom": -0.345, "structure_is_from": "Alexandria"}, {"formula": "Mg", "share_of_atoms": 0.133}], "energy_above_that_mixture_meV_per_atom": 26}, "structure": {"cell": {"a": 6.738}, "sites": [["Mg", "4a", 0, 0, 0], ["Ti", "4c", 0.25, 0.25, 0.25], ["Co", "16e", 0.6246, 0.6246, 0.6246]], "relaxed_in": "r²SCAN", "before_relaxation": {"source": "a calculated one from the Alexandria database", "space_group": "F-43m", "cell": {"a": 6.727}, "sites": [["Mg", "4a", 0, 0, 0], ["Ti", "4c", 0.25, 0.25, 0.25], ["Co", "16e", 0.6251, 0.6251, 0.6251]]}}, "notes_on_the_results": {"notes": ["The relaxed crystal is itself among the listed phases, one from Alexandria."]}, "run_times": {"relaxation_and_ground_state": ["The learned potential PET-OMat, first guess at the structure, which DFT may not use (6 atoms): 11 s on 4 vCPUs (AMD EPYC).", "r²SCAN single point (6 atoms, 5×5×5 k-mesh, spin-polarised): 11 s on 4 vCPUs (AMD EPYC).", "r²SCAN relaxation (6 atoms, 8×8×8 k-mesh, spin-polarised, 5 steps): 12 s on 4 vCPUs (AMD EPYC).", "r²SCAN relaxation (6 atoms, 8×8×8 k-mesh, spin-polarised, 2 steps): 11 s on 16 vCPUs (AMD EPYC).", "r²SCAN single point, 12 runs: from 6 s (6 atoms, 8×8×8 k-mesh, light settings) to 27 s (12 atoms, 256 k-points, spin-polarised, light settings) on 4 vCPUs (AMD EPYC), summing to 3.4 min.", "r²SCAN single point (12 atoms, 256 k-points, spin-polarised, light settings): 10 s on 16 vCPUs (AMD EPYC).", "r²SCAN single point with band energies (6 atoms, 11×11×11 k-mesh, bands at 108 k-points, spin-polarised): 30 s on 4 vCPUs (AMD EPYC).", "Together these used 23 vCPU-minutes."]}}